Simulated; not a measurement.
{"formula": "Ba12Ga3O4", "space_group": "Im-3", "property": "plasma frequency and Fermi velocity", "method": {"name": "r²SCAN+rVV10", "program": "The DFT code and BoltzTraP2 26.3.1", "known_error": "In our tests on 28 metals, its plasma frequencies missed the measured ones by 13% in the median and were mostly too high, most of all in the magnets Fe and FeSn, at 1.7 and 2.6 times the measured."}, "notes": ["BoltzTraP2 interpolated the bands from 148 irreducible k-points. The sums over the Fermi surface are at 300 K, without spin–orbit coupling. The plasma frequency is Drude's, unscreened. All electrons are taken to have one mean free path λ, which isn't calculated. Correlations that make electrons heavier are left out."], "values": {"plasma_frequency_eV": 1.69, "rms_fermi_velocity_1e5_m_per_s": 2.96, "resistivity_times_mean_free_path_1e-16_ohm_m2": 54.4}, "structure": {"cell": {"a": 10.826}, "sites": [["Ba", "24g", 0, 0.2271, 0.2819], ["Ga", "6b", 0, 0.5, 0.5], ["O", "8c", 0.25, 0.25, 0.25]], "relaxed_in": "r²SCAN+rVV10", "starting_structure": "a calculated one from the Alexandria database"}, "ground_state": {"method": "r²SCAN+rVV10", "program": "dft", "energy_above_hull_meV_per_atom": 23, "magnetic_order": "none"}, "run_times": {"this_property": ["r²SCAN+rVV10 single point with band energies, 7 runs (19 atoms, 5×5×5 k-mesh): from 8 s (bands at 11 k-points) to 59 s (bands at 320 k-points) on 16 vCPUs, summing to 4.0 min.", "BoltzTraP2, band interpolation and Boltzmann transport, 4 runs (19 atoms, 11 bands): from 3 s (11 irreducible k-points) to 3 s (148 irreducible k-points) on 4 vCPUs (AMD EPYC), summing to 12 s.", "Together these used 64 vCPU-minutes."]}}